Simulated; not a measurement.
{"formula": "HgCdTe2", "space_group": "P-4m2", "property": "large polarons", "method": {"name": "r²SCAN+rVV10, by Fröhlich's model and Feynman's solution of it, from the band masses, the Born charges and the vibrations at Γ, with the response to a field in r²SCAN", "program": "dft", "known_error": "In our tests on six simple semiconductors and halides, the electrons' coupling lay within 20% of the value that follows from measurements in five (listed by Devreese, arXiv:cond-mat/0004497) and was half of it in CuCl (whose measured phonon we took from memory), and holes, edges of d or f bands and compounds of Pb, Bi or Po weren't tested."}, "notes": ["Spin–orbit coupling is left out. Where the edge is made of the p, d or f levels of Hg or Te, it can change a mass severalfold, and the other values change with the mass.", "Masses are in electron masses, at the polar phonons' energy from each band edge, and α is the Fröhlich coupling. The model leaves out short-range forces, which can trap a carrier whatever its α.", "The remaining notes are on the crystal's structure and ground state.", "The ground state's two gaps alone don't show whether spin–orbit coupling has inverted the bands.", "With spin–orbit coupling a gap in r²SCAN+rVV10 is usually too narrow, unless the bands are inverted, so it needn't be nearer the real one than the gap without."], "caution": "Some of these results are doubtful; see the notes after them.", "values": {"electron_frohlich_coupling": null, "electron_polaron_binding_meV": null, "electron_polaron_mass_m_e": null, "hole_frohlich_coupling": null, "hole_polaron_binding_meV": null, "hole_polaron_mass_m_e": null, "mean_longitudinal_polar_phonon_meV": null}, "structure": {"cell": {"a": 4.615, "c": 6.511}, "sites": [["Hg", "1a", 0, 0, 0], ["Cd", "1c", 0.5, 0.5, 0.5], ["Te", "2g", 0, 0.5, 0.2511]], "relaxed_in": "r²SCAN+rVV10", "starting_structure": "an ordered model of a disordered alloy, made by putting other elements into a structure from the Materials Project or the Crystallography Open Database and relaxing it with the learned potential PET-OMat"}, "ground_state": {"method": "r²SCAN+rVV10", "program": "dft", "energy_above_hull_meV_per_atom": 5, "magnetic_order": "none"}, "notes_on_the_results": {"notes": ["A polar vibration is so soft that the coupling depends on small errors in the forces. The lowest polar one lies at 20 cm⁻¹, and its kinetic energy is 37% Hg, 32% Cd and 31% Te. Adding (2.5 meV)² to the square of each vibration's energy changes the coupling by more than our limit of 8%.", "ε∞ is 10.74 and ε₀ is 16.9, and 1/ε∞ − 1/ε₀, as a mean over directions, is 0.0337. The longitudinal polar modes that screen most lie between 3 and 19 meV. One mean stands for them only roughly. Of all this, only ε∞ counts as a value.", "Electrons, at Γ: the conductivity mass is 0.029, and α uses ⟨√m⟩² = 0.029. Summed over the polar modes, α is 0.20, and with a mean phonon of 12 meV the length √(ħ/2mω) is 102.4 Å. The polaron is bound by 2.5 meV, and its mass is 0.030. None of these numbers for the electrons counts as a value, since they rest on that soft vibration.", "Holes, at Γ: the conductivity mass is 0.37, and α uses ⟨√m⟩² = 0.35, over 3 bands. Summed over the polar modes, α is 0.70, and with a mean phonon of 13 meV the length √(ħ/2mω) is 29.7 Å. The polaron is bound by 8.8 meV, and its mass is 0.44. With the band's anisotropy, the coupling is taken to add to the polaron's mass as α = 0.98 would in a round band. By direction and band, the masses run from about 0.029 to 1.5 or more, so one mass stands for them only roughly. None of these numbers for the holes counts as a value, since they rest on that soft vibration.", "The lowest vibration at Γ, at 20 cm⁻¹, is too near zero to tell whether the crystal would distort.", "With so narrow a calculated gap, ε∞ and a light band's mass can be far off, and the polarons' values with them.", "The remaining notes are on the crystal's structure and ground state.", "In r²SCAN+rVV10, a gap as narrow as this crystal's is often half the real one, or less."]}, "run_times": {"this_property": ["r²SCAN+rVV10 finite-difference Γ-point phonons with their ground state (4 atoms, 256 k-points): 20 s on 16 vCPUs (AMD EPYC).", "r²SCAN DFPT permittivity and Born charges with their ground state (4 atoms, 256 k-points, 1,372-point k-mesh for the density and further k-points of its own for the field's response): 79 s on 4 vCPUs (AMD EPYC).", "r²SCAN+rVV10 single point with band energies (4 atoms, 150 k-points, bands at 49 k-points): 9 s on 4 vCPUs (AMD EPYC).", "Together these used 11 vCPU-minutes."]}}